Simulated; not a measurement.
{"formula": "ZrMn2BC", "space_group": "Cmcm", "property": "Bader charges", "method": {"name": "r²SCAN, with Bader's analysis of the density", "program": "our DFT code", "known_error": "In our tests on over 100 crystals, our DFT code's and VASP's mean charges of an element differed by 0.01 e in the median, and by about 0.3 e at most, in perchlorates, where our DFT code's match a calculation with all the electrons."}, "notes": ["A Bader charge is not an oxidation state: in a salt it's usually smaller, and in an alloy it also counts how the atoms share the space.", "Our own script averages the atoms' charges, and gives any maximum of the density on a bond between two like atoms of a non-metal or metalloid to those atoms.", "Electrons between the atoms, as in an electride, count as an atom's unless the density has a maximum there.", "The remaining notes are on the crystal's structure and ground state.", "r²SCAN can give a metal moments that are too large, or that the real one lacks, and can choose the wrong order."], "structure": {"cell": {"a": 3.312, "b": 10.147, "c": 6.618}, "sites": [["Zr", "4c", 0, 0.4555, 0.25], ["Mn", "8f", 0, 0.1778, 0.0643], ["B", "4c", 0, 0.7411, 0.25], ["C", "4a", 0, 0, 0]], "relaxed_in": "r²SCAN", "starting_structure": "a calculated one from the Alexandria database"}, "values": {"mean_charges_e": {"Zr": 1.91, "Mn": 0.45, "B": -1.09, "C": -1.72}, "mean_basin_volumes_Å3": {"Zr": 12.0, "Mn": 10.3, "B": 11.1, "C": 11.9}}, "ground_state": {"method": "r²SCAN", "program": "our DFT code", "energy_above_hull_meV_per_atom": 122, "magnetic_order": "antiferromagnetic"}, "run_times": {"this_property": ["Our DFT code, r²SCAN single point with Bader charges (10 atoms, 750 k-points, spin-polarised): 37 s on 16 vCPUs (AMD EPYC)."]}}